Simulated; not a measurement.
{"formula": "W3MoSe8", "space_group": "P-6m2", "property": "quasiparticle band gap", "method": {"name": "G₀W₀ from r²SCAN, without phonons or spin–orbit coupling, but for the values that name the coupling", "program": "dft", "known_error": "In our tests on nine chalcogenides, nitrides and silicides of early transition metals, G₀W₀ from r²SCAN missed the measured gap by 0.15 eV on average, and was usually too wide."}, "notes": ["For the gap with spin–orbit coupling, each band edge is moved as the coupling moves it in r²SCAN.", "The DFT code gives the quasiparticle levels, and our own scripts extrapolate them in plane waves and k-points and interpolate them onto a denser mesh of k-points.", "Coordinates of k are in the reciprocal axes of the conventional cell."], "values": {"band_gap_eV": 1.4, "gap_type": "indirect", "valence_top_at": "Γ", "conduction_bottom_at": "near k = (0.18, 0.18, 0)", "least_direct_gap_eV": 1.71, "least_direct_gap_at": "K", "numerical_error_eV": 0.07, "quasiparticle_weight_at_valence_top": 0.76, "quasiparticle_weight_at_conduction_bottom": 0.76, "gap_between_the_same_states_in_r²SCAN_eV": 1.07, "gap_between_the_same_states_with_bare_exchange_eV": 5.5, "band_gap_with_spin_orbit_eV": 1.32, "least_direct_gap_with_spin_orbit_eV": 1.5}, "structure": {"cell": {"a": 3.301, "c": 26.27}, "sites": [["W", "1a", 0, 0, 0], ["W", "2h", "1/3", "2/3", 0.2502], ["Mo", "1b", 0, 0, 0.5], ["Se", "2g", 0, 0, 0.1868], ["Se", "2g", 0, 0, 0.3136], ["Se", "2h", "1/3", "2/3", 0.0634], ["Se", "2h", "1/3", "2/3", 0.4369]], "relaxed_in": "r²SCAN+rVV10", "starting_structure": "a calculated one from the Alexandria database"}, "ground_state": {"method": "r²SCAN+rVV10", "program": "dft", "energy_above_hull_meV_per_atom": 1, "band_gap_eV": 1.04, "band_gap_with_spin_orbit_eV": 0.97, "magnetic_order": "none"}, "notes_on_the_results": {"notes": ["G₀W₀ starts from r²SCAN without rVV10, whose gap on this structure is 1.07 eV.", "On 64 k-points, with the screening and the empty bands cut off at 100 eV, G₀W₀'s gap is an unconverged 1.32 eV. Extrapolating the mesh, from 27 and 64 points, changes that by +0.01 eV. Extrapolating the basis, by runs with harder PAW files and cutoffs of up to 260 eV on a coarser mesh, and by a remainder that is fitted to higher cutoffs in small cells, changes it by +0.08 eV. An edge lies between the mesh's points, where the correction is interpolated. The numerical error is about ±0.07 eV, mostly from the basis.", "The remaining notes are on the crystal's structure and ground state.", "The crystal's relaxation began in space group P3m1 with 12 atoms in the primitive cell, and ended within 0.03 Å of the higher symmetry of space group P-6m2."]}, "run_times": {"this_property": ["G₀W₀@r²SCAN quasiparticle energies with their ground state, 3 runs (12 atoms): from 20 s (9 k-points, 655 bands, 100 eV screening cutoff) to 77 s (27 k-points, 655 bands, 100 eV screening cutoff) on 4 vCPUs (AMD EPYC), summing to 2.6 min.", "G₀W₀@r²SCAN quasiparticle energies with their ground state, 3 runs (12 atoms): from 45 s (9 k-points, 1,306 bands, 165 eV screening cutoff) to 2.8 min (9 k-points, 2,473 bands, 260 eV screening cutoff) on 16 vCPUs (AMD EPYC), summing to 4.5 min.", "r²SCAN+rVV10 single point with band energies, 2 runs (12 atoms, 49 k-points): 14 s (bands at 13 k-points) and 14 s (bands at 2 k-points) on 4 vCPUs (AMD EPYC).", "r²SCAN single point, 2 runs (12 atoms): 9 s (49 k-points) and 20 s (242 k-points) on 4 vCPUs (AMD EPYC).", "r²SCAN single point with band energies, 3 runs (12 atoms, 49 k-points): from 12 s (bands at 3 k-points) to 22 s (bands at 47 k-points) on 4 vCPUs (AMD EPYC), summing to 51 s.", "r²SCAN+SOC single point with band energies (12 atoms, 49 k-points, with a search for the band edges over many further k-points): 20 s on 16 vCPUs (AMD EPYC).", "Together these used 95 vCPU-minutes."]}}